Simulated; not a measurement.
{"formula": "MoF4", "space_group": "P4_2/mnm", "property": "altermagnetism and spin splitting", "method": {"name": "r²SCAN+U+rVV10 (U = 2.7 eV on Mo)", "program": "dft", "known_error": "Its classing of a given order agreed with a second analysis for all 137 antiferromagnets in our tests, so it is as sure as the calculated order and structure."}, "notes": ["The remaining notes are on the crystal's structure and ground state.", "r²SCAN+U+rVV10 can choose the wrong magnetic order, or give one to a crystal that really has none."], "caution": "The crystal's structure or ground state is in some doubt; see the notes after the results.", "structure": {"cell": {"a": 8.07, "c": 4.067}, "sites": [["Mo", "4f", 0.149, 0.149, 0], ["F", "4g", 0.1051, 0.8949, 0], ["F", "4g", 0.3597, 0.6403, 0], ["F", "8i", 0.1253, 0.3753, 0]], "relaxed_in": "r²SCAN+U+rVV10 (U = 2.7 eV on Mo)", "starting_structure": "a guess, made by putting other elements into another crystal's structure, and relaxing or resizing it with learned potentials"}, "values": {"is_altermagnet": false, "largest_spin_moment_within_a_sphere_μB": 0.98, "best_other_order_less_best_altermagnet_meV_per_magnetic_atom": -30}, "ground_state": {"method": "r²SCAN+U+rVV10", "program": "dft", "energy_above_hull_meV_per_atom": 32, "magnetic_order": "antiferromagnetic"}, "notes_on_the_results": {"notes": ["In the calculated order, spins are opposed in all of the Mo–Mo pairs at 3.40 Å and in all at 4.07 Å. The real crystal's pattern can be another.", "It isn't an altermagnet, since a translation takes one spin's atoms to the other's, which makes the two spins' bands the same at every k-point. Of the orders that were searched, the best altermagnet lies 30 meV per Mo higher. That compares the best order of each sort on the structure and k-points of the search's rougher runs, and so leaves out what each gains by relaxing.", "The remaining notes are on the crystal's structure and ground state.", "Another structure of this formula, one built by analogy with a form of CrF₄, in space group C2/c, lies 18 meV per atom below the crystal.", "A U works against bonds between atoms of Mo or W, and favours moments in their place. In this crystal, atoms of Mo or W have moments, and their polyhedra share edges or faces. Not all such neighbours really bond. But if these do, their moments, their couplings and the gap may be false, and a form with shorter bonds may be more stable.", "The gap in r²SCAN+U+rVV10 may be too narrow, but a U on Mo or W can also open a gap in a crystal that is really a metal."]}}